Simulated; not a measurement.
{"formula": "In6S7", "space_group": "P2_1/m", "property": "the band gap as a Kohn–Sham gap plus an explicit derivative discontinuity", "method": {"name": "the GLLB-SC potential, starting from the crystal as relaxed in r²SCAN", "program": "GPAW 26.7.0", "run_in": "GLLB-SC", "in_general": "Kuisma and colleagues' potential (2010) models exact exchange, and jumps when an electron is added. It runs self-consistently on the ground state's structure, in any antiferromagnetic order, without spin–orbit coupling. Against measured gaps (Tran and Blaha's list, 2017), at measured cells, ours err by 0.35 eV without bias for 29 common s–p semiconductors. They average 0.8 eV too high for 19 wide-gap insulators, and 0.9 too low for four copper(I) compounds. GPAW gives the levels and the discontinuity, and our own scripts find the band edges. Any check in JDFTx uses pseudopotentials from an atomic solver of our own, since it can't read GPAW's files."}, "values": {"band_gap_in_GLLB-SC_in_eV": 0.65, "excess_of_the_least_direct_gap_over_the_band_gap_in_GLLB-SC_in_eV": 0}, "structure": {"cell": {"a": 9.168, "b": 3.906, "c": 17.39, "beta": 101.98}, "sites": [["In", "2e", 0.0239, 0.25, 0.1035], ["In", "2e", 0.0711, 0.25, 0.6238], ["In", "2e", 0.327, 0.25, 0.9689], ["In", "2e", 0.4719, 0.25, 0.7768], ["In", "2e", 0.6442, 0.25, 0.4531], ["In", "2e", 0.8172, 0.25, 0.6875], ["S", "2e", 0.1163, 0.25, 0.8485], ["S", "2e", 0.1671, 0.25, 0.4971], ["S", "2e", 0.2381, 0.25, 0.2286], ["S", "2e", 0.537, 0.25, 0.0894], ["S", "2e", 0.5583, 0.25, 0.5898], ["S", "2e", 0.7511, 0.25, 0.324], ["S", "2e", 0.8313, 0.25, 0.9675]], "relaxed_in": "r²SCAN", "starting_structure": "a measured one from the Crystallography Open Database"}, "notes_on_the_results": {"notes": ["Band gap in GLLB-SC, by GPAW, on the structure that r²SCAN gave: 0.65 eV, direct, at the zone-boundary point k = (0, 0, 0.5). Here k is in the reciprocal axes of the conventional cell.", "The Kohn–Sham levels lie 0.46 eV apart, and the derivative discontinuity raises the empty ones by 0.19 eV.", "Band gap in r²SCAN itself, by our DFT code in the ground state: 0.46 eV, direct, at the zone-boundary point k = (0, 0, 0.5)."]}, "run_times": {"this_calculation": ["GPAW, GLLB-SC ground state and band-edge search (26 atoms, 36 k-points): 21 min on 16 vCPUs (Intel Xeon)."]}}